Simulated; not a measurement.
{"property": "how strain changes a point defect's energies", "host": "rock-salt TaC", "formula": "TaC", "defect": "Ge on a site of Ta", "symbol": "Ge_Ta", "method": "Plane-wave PAW DFT, in a supercell of 128 sites with 6×6×6 k-points, Methfessel–Paxton smearing of 0.2 eV and the defect's own symmetry, at 0 K and without vibrations, dispersion or spin–orbit coupling. It started on that site and was rattled and relaxed, and no other site was searched. PBEsol relaxed the atoms to 0.005 eV/Å without strain, and to 0.01 at each strain of the series. r²SCAN and RPBE each moved the atoms again, without strain. Each method has its own lattice and elastic constants, and its cutoff's middle is 390 eV in PBEsol, 450 eV in r²SCAN and 390 eV in RPBE. Each relaxed cell was searched for lower electronic states of that symmetry. A strained one starts from the unstrained structure and magnetic order, so another form may come lower under strain. Dipoles come from the stress less the perfect supercell's, averaged over the defect's own symmetry.", "known_error": "On about 4×4×4 k-points the main method (PBEsol, or RPBE in Fe, Co and Ni) missed 63 measured volumes of solutes and vacancies in elemental metals by just over 25% of their mean size on average, with every clear sign right, which narrowly fails a mark that was set beforehand. It was worst in iron and for both vacancies that were checked, whose contractions came out about twice the measured ones. No compound was checked. The series' departures from straight lines depend on the k-mesh, and are unsure.", "definitions": "Strain and stress are positive in tension. The conventional cell's a lies along x and its b in the plane of x and y, and tensors are listed as xx, yy, zz, yz, xz and xy. The elastic dipole is minus the formation energy's slope in the strain, with the atoms' chemical potentials fixed. The relaxation volume is that energy's slope in the pressure, where 1 Å³ is 6.24 meV/GPa. It's the crystal's change of volume at a fixed number of sites. An atom's listed neighbours are only its nearest, and may leave out bonds that are over about a tenth longer. Under biaxial strain the crystal is a film on the named plane with a free face, and under uniaxial stress a bar along the named direction with free sides, both by linear elasticity.", "notes": [], "host_crystal": {"space_group": "Fm-3m", "a_b_c_Å": {"PBEsol": [4.439, 4.439, 4.439], "r²SCAN": [4.462, 4.462, 4.462], "RPBE": [4.495, 4.495, 4.495]}, "volume_per_atom_Å3": {"PBEsol": 10.93, "r²SCAN": 11.1, "RPBE": 11.36}, "bulk_modulus_GPa": {"PBEsol": 341, "r²SCAN": 336, "RPBE": 310}, "elastic_constants_in_PBEsol_GPa": {"C11": 774, "C12": 125, "C44": 185}}, "structure_in_PBEsol": {"point_group_within_0.04_Å": "m-3m", "in_words": "One Ge has 6 C at 2.18 Å, and lies on a site of Ta, which in the perfect crystal has 6 neighbours at a mean 2.22 Å.", "nearest_atoms_Å": ["Ge 0.00 0.00 0.00", "C 2.18 0.00 0.00", "C 0.00 0.00 -2.18", "C 0.00 0.00 2.18", "C 0.00 -2.18 0.00", "C 0.00 2.18 0.00", "C -2.18 0.00 0.00"]}, "Bader_charges_and_volumes_in_PBEsol": "Ge +1.30 e and 9.4 Å³; the perfect host's C -1.86 e and 10.9 Å³; the perfect host's Ta +1.86 e and 10.9 Å³", "elastic_dipole_eV": {"PBEsol": [0.6, 0.6, 0.6, 0.0, 0.0, 0.0], "r²SCAN": [0.7, 0.7, 0.7, 0.0, 0.0, 0.0], "RPBE": [1.4, 1.4, 1.4, 0.0, 0.0, 0.0]}, "relaxation_volume_Å3": {"PBEsol": 0.3, "r²SCAN": 0.3, "RPBE": 0.7}, "slopes_of_the_formation_energy": {"meV_per_%_of_biaxial_strain": {"(0 0 1)": {"PBEsol": -10, "r²SCAN": -11, "RPBE": -23}}, "meV_per_%_of_strain_under_uniaxial_stress": {"[1 0 0]": {"PBEsol": -4, "r²SCAN": -5, "RPBE": -10}}}, "agreement_of_the_methods": "Each of the defect's volumes and slopes has 3 methods. Of the 3 that aren't close to zero, they agree on every sign, and their range is a median 55% of the largest size.", "series_in_PBEsol": {"hydrostatic_pressure": {"volume_change_%": [-1.5, 0.0, 1.5], "pressure_GPa": [5.29, 0.0, -4.95], "defect": {"change_in_formation_energy_meV": [4, 0, -14], "mean_distance_from_Ge_to_its_6_nearest_C_Å": [2.164, 2.18, 2.197]}}, "biaxial_strain_on_(0 0 1)": {"strain_%": [-2.0, -1.0, 0.0, 1.0, 2.0], "stress_GPa": [-19.39, -9.12, 0.0, 8.07, 15.18], "volume_change_per_unit_strain": 1.68, "defect": {"change_in_formation_energy_meV": [-30, -2, 0, -19, -53], "mean_distance_from_Ge_to_its_6_nearest_C_Å": [2.144, 2.162, 2.18, 2.198, 2.217]}}, "uniaxial_stress_along_[1 0 0]": {"strain_%": [-1.0, 0.0, 1.0], "stress_GPa": [-7.78, 0.0, 7.0], "volume_change_per_unit_strain": 0.72, "defect": {"change_in_formation_energy_meV": [1, 0, -9], "mean_distance_from_Ge_to_its_6_nearest_C_Å": [2.172, 2.18, 2.188]}}}, "run_times": ["PBEsol relaxation, in the DFT code (128 atoms): 38 s on 32 vCPUs (AMD EPYC).", "PBEsol relaxation and search for lower states of the perfect supercell, in the DFT code (128 atoms): 142 s on 32 vCPUs (Intel Xeon).", "PBEsol relaxation and search for lower states, in the DFT code (128 atoms): 748 s on 32 vCPUs (Intel Xeon).", "PBEsol relaxations and searches for lower states under strain of the perfect supercell, in the DFT code, 3 runs (128 atoms): 517 to 1,836 s each on 32 vCPUs (AMD EPYC, Intel Xeon).", "PBEsol relaxations and searches for lower states under strain, in the DFT code, 3 runs (128 atoms): 1,389 to 4,456 s each on 32 vCPUs (AMD EPYC, Intel Xeon).", "r²SCAN relaxation and search for lower states of the perfect supercell, in the DFT code (128 atoms): 193 s on 32 vCPUs (AMD EPYC).", "r²SCAN relaxation and search for lower states, in the DFT code (128 atoms): 595 s on 32 vCPUs (AMD EPYC).", "RPBE relaxation and search for lower states of the perfect supercell, in the DFT code (128 atoms): 167 s on 32 vCPUs (Intel Xeon).", "RPBE relaxation and search for lower states, in the DFT code (128 atoms): 504 s on 32 vCPUs (Intel Xeon)."]}